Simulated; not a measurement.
{"step": "SiH* → H* + Si*", "face": "Ti₅Si₃(0001)", "about": "Part of a network of reactions for the thermal atomic layer deposition of Ti5Si3 on itself. The slab was cut from the crystal at rev-vdW-DF2's lattice (a = 7.444, c = 5.105 Å), and is 7.7 Å thick, with its lowest 53% of atoms held and Si and Ti outermost. In rev-vdW-DF2 it had the lowest surface energy of 13 endings of 3 low-index faces that aren't polar, each in its smallest cell, at chemical potentials midway between those of the film's equilibria with its two neighbouring solids. It's a magnet in rev-vdW-DF2, with up to 0.3 μB on an atom, and the learned potentials that proposed its structures take no spin. In rev-vdW-DF2's tests of this slab with Cl, CO and an adatom, a finer k-mesh than the energies' moved an energy of adsorption by up to 0.005 eV (0.2%), and more held layers by 0.08 eV (3.8%), where the percentages are of those energies' mean size. The moments lie in the slab's held underside, and the calculated crystal has none. They vary by a few μB a cell with the method and the k-mesh, at little cost in energy. r²SCAN+rVV10 would make the clean slab a stronger magnet, and 10 meV an atom lower than without spin, but that state isn't used.", "method": "Plane-wave PAW DFT in our DFT code. rev-vdW-DF2 made the structures and vibrations, from starts that learned potentials proposed, and r²SCAN+rVV10, optB88-vdW and RPBE are single points on those structures. optB88-vdW is close kin to rev-vdW-DF2, so their agreement shows little, and RPBE has no dispersion, so it binds large fragments too weakly. A star marks what is adsorbed. Each fragment is alone in its cell on a clean face, where a film that grows is crowded and rough. Energies are electronic, with no zero-point energy unless they say so. The slab is Ti54Si36, with its lowest 48 atoms held, in a cell of 1.44 nm² by 22.5 Å, with a dipole correction. Its k-mesh is 2×2 shifted for structures and 3×3 shifted for energies, which are extrapolated from a Gaussian smearing of 0.2 eV. Each energy had a search for lower electronic states. rev-vdW-DF2's also tested for a magnet, and the other methods have spin only where it found one. Wavenumbers are with the slab held still, so by the reduced mass the stretch of a bond to one of its atoms is too low, by up to about half where that atom is much the lighter. Reactants and products are each at their lowest found, and apart, from runs that aren't among those timed here. Atoms count as bonded within 1.22 times the sum of their covalent radii plus 0.1 Å, and hollows of different stacking aren't told apart.", "search": "The learned potential PET-MAD began 18 scans and 40 guesses with the bonds half made, and refined the lowest, which it also tried at 24 other places. Another learned potential climbed from 32 copies of the lowest tops. DFT tried 2 of the lowest paths, and a lower one may exist. Moves between sites and conformers are taken to be faster than the step. One calculator jumped between all these structures, which is the likely cause of any warning on its trajectory's energy.", "known_errors": ["Against 15 barriers of small molecules on Ru, Rh, Ir and NiAl, derived from measurements (three are those of functionals that match molecular beams, one of them RPBE), the mean absolute error was 0.41 eV (46% of the mean size) in rev-vdW-DF2, 0.50 (55%) in r²SCAN+rVV10, 0.35 (39%) in optB88-vdW and 0.16 (18%) in RPBE. On average rev-vdW-DF2 put the 7 from the gas 0.56 eV (77%) too low, the 5 splittings on the surface 0.29 eV (31%) too low and the 3 recombinations 0.28 eV (22%) too high. In rev-vdW-DF2, 29 differences between them of over 0.2 eV (0.87 on average) were 58% off, and 86% had the right sign. So rev-vdW-DF2 missed our pass mark (0.2 eV and 25%, with differences under 50% off and 85% right in sign). RPBE met it. Trends between faces are barely tested. No measured case had a halogen, a precursor or a large ligand, or was on Mo or a silicide.", "A random 162 steps were searched again on PET-MAD alone, about three times as hard and from another seed. In rev-vdW-DF2 its top was over 0.1 eV lower (about 14% of a typical barrier) in 24, and that much higher in 11. Only 10 of the lower ones were converged saddles that lead to the products, and those were at most 0.5 eV lower.", "As a test of the program alone, VASP made r²SCAN+rVV10 single points on the same structures for 1099 steps of smaller fragments without spin. Its barriers differed from our DFT code's by a mean 0.004 eV (0.6% of their mean size), and by at most 0.03."], "outcome": "The top is a saddle that was converged on DFT's forces, with a negative curvature along its mode. DFT relaxations from its two sides gave the structures before and after it. Those could stop at 0.05 eV/Å, so either may be a shelf and no true minimum.", "top_above_the_reactants_eV": {"rev-vdW-DF2": 0.25, "r²SCAN+rVV10": 0.23, "optB88-vdW": 0.27, "RPBE": 0.26, "range": "0.04 eV, 16% of their mean size (0.04 eV without RPBE)"}, "reaction_energy_eV": {"rev-vdW-DF2": -0.9, "r²SCAN+rVV10": -0.99, "optB88-vdW": -0.88, "RPBE": -0.83, "range": "0.16 eV, 18% of their mean size (0.11 eV without RPBE)", "signs": "agree"}, "rates": {"about": "By transition-state theory, at kT/h over the highest in free energy of the top and the two sides, with no tunnelling, diffusion or count of equivalent paths. Where two fragments meet, a constant is per site, and is to be multiplied by both coverages. The adsorbate's atoms vibrate harmonically on a rigid slab, with imaginary modes and those under 50 cm⁻¹ raised to that, which understates the entropy of what is loosely bound.", "°C": [200, 300, 400], "forward": {"rev-vdW-DF2_zero_point_change_to_the_top_eV": -0.05, "rev-vdW-DF2_prefactor_over_the_top_at_300_°C_per_s": "5.2e+12", "log10_rate_constant_per_s": {"rev-vdW-DF2": [10.6, 11.0, 11.3], "r²SCAN+rVV10": [10.7, 11.1, 11.4], "optB88-vdW": [10.3, 10.7, 11.1], "RPBE": [10.5, 10.9, 11.2], "range": [0.4, 0.4, 0.3], "range_without_RPBE": [0.4, 0.4, 0.3]}}, "backward": {"rev-vdW-DF2_zero_point_change_to_the_top_eV": -0.05, "rev-vdW-DF2_prefactor_over_the_top_at_300_°C_per_s": "1.1e+13", "log10_rate_constant_per_s": {"rev-vdW-DF2": [1.4, 3.5, 5.0], "r²SCAN+rVV10": [0.6, 2.8, 4.4], "optB88-vdW": [1.2, 3.3, 4.8], "RPBE": [2.0, 3.9, 5.4], "range": [1.4, 1.1, 1.0], "range_without_RPBE": [0.8, 0.7, 0.6]}}}, "in_rev-vdW-DF2": {"apart": {"SiH*": "Si to 1 Si and 3 Ti; H to 1 Ti", "H*": "H to 3 Ti", "Si*": "Si to 1 Si and 3 Ti"}, "along_the_path": {"before": {"eV_against_the_top_on_the_structures_mesh": -0.03, "parting_Si1–H2_Å": 1.74, "bonded": "Si to 1 Si and 3 Ti; H to 2 Ti"}, "top": {"eV_against_the_top_on_the_structures_mesh": 0.0, "parting_Si1–H2_Å": 2.11, "bonded": "Si to 1 Si and 3 Ti; H to 2 Ti"}, "after": {"eV_against_the_top_on_the_structures_mesh": 0.0, "parting_Si1–H2_Å": 2.23, "bonded": "Si to 1 Si and 3 Ti; H to 1 Si and 2 Ti"}}, "at_the_top": {"bonds_to_the_slab_Å": {"Si1–Ti(s)": [2.43, 2.47, 3.01], "Si1–Si(s)": [2.5], "H2–Ti(s)": [1.88, 1.97]}, "bader_charge_e": -1.06, "bader_charges_e": {"Si1": -0.56, "H2": -0.5}, "work_function_eV": {"clean": 4.54, "with_it": 4.7}, "d_band_centre_of_the_bonded_atoms_when_clean_eV": 0.95, "moment_of_the_cell_μB": {"clean": 2.07, "with_it": 2.9}, "largest_move_of_a_slab_atom_Å": 0.28, "wavenumbers_cm-1": "233i 166 269 296 890 1284", "structure_Å": "Si1 0.00 0.00 1.58; H2 -1.96 -0.45 0.91; Ti(s) -0.85 -1.57 -0.13; Ti(s) -2.13 1.16 -0.20; Ti(s) 0.94 1.45 -0.13; Si(s) 1.69 -1.03 0.04"}}, "doubts": ["Some of these results are doubtful; see the notes after them."], "notes_on_the_results": {"doubts": ["SiH* has no spin in r²SCAN+rVV10, which would make the slab a stronger magnet. Its energy includes rev-vdW-DF2's change with spin less the clean slab's, of -0.01 eV.", "SiH* had the program's warning on its electronic state: unconfirmed state.", "H* has no spin in r²SCAN+rVV10, which would make the slab a stronger magnet. Its energy includes rev-vdW-DF2's change with spin less the clean slab's, of -0.03 eV.", "H* had the program's warning on its electronic state: changed order, unconfirmed state.", "Si* has no spin in r²SCAN+rVV10, which would make the slab a stronger magnet. Its energy includes rev-vdW-DF2's change with spin less the clean slab's, of -0.01 eV.", "Si* had the program's warning on its electronic state: unconfirmed state.", "The top has no spin in r²SCAN+rVV10, which would make the slab a stronger magnet. Its energy includes rev-vdW-DF2's change with spin less the clean slab's, of -0.02 eV.", "The top had the program's warning on its electronic state: unconfirmed state."]}, "run_times": ["a search for a fragment's poses with the learned potential PET-MAD (92 atoms): 300 s on 16 vCPUs (Intel Xeon).", "a search for a step's saddles with the learned potential PET-MAD (92 atoms): 591 s on 16 vCPUs (AMD EPYC).", "rev-vdW-DF2 search for a saddle and its ends in our DFT code, with the learned potential PET-MAD choosing the steps (92 atoms): 1,635 s on 16 vCPUs (AMD EPYC).", "rev-vdW-DF2 relaxation of a slab in our DFT code (90 atoms): 360 s on 16 vCPUs (AMD EPYC).", "rev-vdW-DF2 single point on a slab in our DFT code, with a search for lower electronic states, 5 runs (90 to 92 atoms): 73 to 2,087 s each on 16 vCPUs (AMD EPYC, Intel Xeon).", "r²SCAN+rVV10 single point on a slab in our DFT code, with a search for lower electronic states, 2 runs (90 to 92 atoms): 187 to 205 s each on 16 vCPUs (AMD EPYC).", "optB88-vdW single point on a slab in our DFT code, with a search for lower electronic states, 2 runs (90 to 92 atoms): 1,603 to 1,650 s each on 16 vCPUs (Intel Xeon).", "RPBE single point on a slab in our DFT code, with a search for lower electronic states, 2 runs (90 to 92 atoms): 785 to 799 s each on 16 vCPUs (AMD EPYC).", "searches for saddles and their ends with a learned potential, and not DFT (92 atoms): 17 s on one shared H100.", "rev-vdW-DF2 force constants of an adsorbate by finite differences in our DFT code (92 atoms): 699 s on 16 vCPUs (AMD EPYC)."]}